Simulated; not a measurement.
{"material": "amorphous SiO₂/largely crystalline HfO₂ with an oxide layer of 50% Hg and 50% Sn", "family": "dipole layers between amorphous silica and largely crystalline hafnia", "design": {"dopant": "Hg", "codopant": "Sn", "share": 50}, "added_cations_1e14_per_cm2": {"Hg": 3.63, "Sn": 3.63}, "method": "Learned potentials made this structure. NEP89 quenched the two films, and PET-MAD relaxed them, and then, with every mass set to 25 u, melted the middle of the stack at 5000 K, held it at 3200 K for 4.5 ps, cooled it to 1400 K in 9 ps and then to 100 K, and relaxed it. r²SCAN at 500 eV (PAW, Γ point, dipole correction) then relaxed it for up to 12 steps, towards 0.12 eV/Å. Atoms tagged 0 stayed where the potentials put them, and those tagged 2 moved as one body. The undoped stacks' and crystalline oxides' values were calculated beforehand in the DFT code, with the same PAW files. A threshold shift is the vacuum step of a blank, which is the same stack with a layer of HfO₂, less this stack's.", "check_against_measurements": "This method missed its check: for six elements, differences between mean shifts were 0.32 V off, where 0.25 was allowed and predicting no change gives 0.44. That supports a large change's direction, and not its size. The other quantities are unchecked. No measured shift was compared for Hg. No measured shift was compared for Sn.", "limits": "There is no silicon channel, gate metal or fixed charge, and the layer was put at the interface by hand. The potentials have no explicit long-range electrostatics. PET-MAD's energies favour large dipoles more than r²SCAN's do, so it probably exaggerates differences between layers. The slab's free faces can set its gap. The melt's height is fixed by an assumed volume for each oxide, which the added thickness mostly repeats.", "note": "This is one small glass. Its step scatters from glass to glass by 0.6 to 1.2 V, depending on the layer, so only the mean of many is a prediction. A state's shares are as the DFT code divides it among the atoms, and another division would give other shares.", "zero_of_the_shifts": "The blank only adds HfO₂ to HfO₂, which should shift nothing, yet its vacuum step lies 0.26 ± 0.05 V from that of the stack with no layer, for an unknown cause. So the zero of these shifts is unsure by about that much, and those from the blank were mostly more negative than the measured ones.", "threshold_shift_of_all_cells_V": {"mean": -0.387, "standard_error": 0.074, "cells": 104, "mean_from_the_stack_with_no_layer": -0.126}, "r2SCAN": {"vacuum_step_hafnia_less_silica_eV": -1.321, "slab_gap_eV": 2.87, "highest_filled_state_shares": {"Si": 0.0, "O": 0.88, "Hf": 0.04, "Sn": 0.0, "Hg": 0.08}, "lowest_empty_state_shares": {"Si": 0.02, "O": 0.59, "Hf": 0.04, "Sn": 0.26, "Hg": 0.08}, "threshold_shift_V": -0.083, "largest_force_left_eV_per_angstrom": 0.06, "dopants": {"Hg": {"effective_coordination_number": 2.0, "oxygen_bond_angstrom": 1.974, "share_of_its_oxygens_on_Si": 0.62, "share_of_its_oxygens_on_Hf": 0.12}, "Sn": {"effective_coordination_number": 4.41, "oxygen_bond_angstrom": 1.987, "share_of_its_oxygens_on_Si": 0.19, "share_of_its_oxygens_on_Hf": 0.69}}, "Si_O_Si_bridges": 42, "oxygens_on_one_Si": 12, "O_O_bonds": 0}, "structure_from_the_learned_potentials": {"cell_angstrom": [10.5, 10.5, 29.0], "elements": "Si O Si O O Si Si O Si O O O O Si O Si O O O O Si O Si O O Si Si Si O O O O Si O O Si O O O Si O O O Si O Si O O O O O O O Si Si O O O O O O O Si Si Si O Si O O Si O O O Hf O O O Hf Hf O Hf O O O O O O O O O O Hf O O O Hf O O O Hf O O O O O Hf O O O Hf O Hf O Hf Hf O Hf O O O O O Hf Hf O Hf Hf O O O Hf O Hf Hf O O Hf O O O Hf O Hf Hf O O O Sn O Hg Hg Hg O Hg O Sn O O O Sn O O O Sn", "tags": "00001100011011111111101000011110101011010100110101001100111000000000110012211121221212212221111111212211222122122122121112221111221221122122211111111111111111111111", "positions_angstrom": [[4.75, 7.036, 8.534], [2.42, 5.132, 5.788], [0.911, 1.338, 6.053], [9.968, 1.146, 5.284], [8.082, 0.035, 11.911], [7.386, 5.7, 9.204], [4.015, 5.354, 6.166], [6.361, 6.863, 8.744], [9.177, 10.267, 5.717], [0.021, 6.462, 11.834], [5.657, 0.539, 11.722], [8.077, 5.046, 7.887], [0.976, 2.009, 11.989], [4.251, 0.526, 10.899], [6.718, 4.561, 10.193], [9.629, 5.522, 10.926], [2.269, 3.997, 10.478], [0.157, 8.926, 15.374], [4.554, 0.754, 9.32], [1.726, 9.159, 9.38], [1.418, 4.677, 9.273], [4.184, 5.686, 7.775], [4.367, 8.083, 11.35], [8.884, 2.545, 7.999], [4.571, 6.675, 5.378], [6.017, 2.934, 6.141], [1.333, 4.062, 6.382], [7.11, 1.105, 11.22], [3.736, 7.277, 12.617], [8.815, 4.526, 11.898], [3.679, 9.562, 11.227], [9.097, 10.41, 7.357], [0.772, 0.597, 12.81], [2.568, 8.235, 5.397], [3.427, 1.808, 11.38], [8.727, 3.839, 7.026], [10.117, 8.249, 9.62], [7.102, 1.162, 9.598], [7.56, 3.459, 5.936], [10.449, 9.863, 16.712], [10.188, 4.301, 6.389], [7.247, 2.558, 11.861], [1.618, 2.688, 5.547], [0.97, 7.788, 8.75], [1.59, 6.314, 9.018], [0.308, 9.652, 10.15], [4.386, 8.223, 7.474], [0.511, 9.886, 11.733], [6.209, 0.022, 7.393], [10.003, 0.512, 9.693], [0.701, 8.116, 7.215], [10.209, 9.089, 5.197], [10.388, 4.588, 9.792], [2.29, 2.914, 11.719], [6.171, 10.5, 5.763], [0.667, 1.459, 7.653], [8.516, 6.376, 10.119], [2.636, 3.769, 13.059], [4.067, 7.277, 9.965], [5.818, 1.536, 5.302], [7.659, 10.104, 5.187], [1.819, 3.884, 7.903], [4.148, 8.184, 5.851], [5.887, 1.155, 8.503], [1.2, 8.951, 5.911], [4.926, 4.071, 5.749], [9.696, 1.158, 8.243], [5.078, 9.391, 5.262], [6.425, 4.865, 12.9], [7.257, 4.171, 11.707], [1.77, 10.483, 5.923], [5.759, 2.565, 7.712], [1.376, 7.768, 20.09], [4.323, 2.494, 23.388], [0.323, 9.498, 21.8], [6.748, 4.229, 20.196], [4.21, 0.835, 19.936], [5.407, 9.73, 19.579], [6.989, 7.744, 22.286], [3.586, 9.342, 18.636], [4.326, 5.993, 23.387], [3.18, 0.745, 23.81], [6.79, 2.566, 18.227], [5.622, 7.743, 23.758], [10.195, 0.816, 13.956], [0.325, 5.996, 21.8], [5.573, 9.497, 21.802], [8.076, 7.892, 16.449], [0.37, 4.244, 23.755], [8.099, 2.494, 21.997], [8.101, 5.995, 21.995], [2.804, 4.248, 18.293], [6.289, 7.81, 19.921], [6.684, 2.017, 15.344], [4.236, 4.224, 19.808], [5.408, 5.884, 19.702], [1.552, 2.606, 18.175], [9.486, 0.761, 19.862], [8.429, 4.245, 23.808], [0.129, 5.876, 19.684], [5.57, 2.496, 21.801], [3.181, 7.745, 23.809], [9.253, 5.795, 18.074], [1.517, 0.747, 20.007], [0.32, 2.493, 21.797], [9.575, 2.493, 23.385], [3.179, 4.245, 23.813], [5.946, 8.171, 11.592], [5.621, 4.244, 23.758], [9.577, 9.494, 23.388], [6.734, 0.768, 20.151], [9.574, 5.993, 23.385], [0.373, 0.746, 23.757], [8.095, 4.171, 18.61], [1.738, 4.245, 22.284], [2.851, 9.496, 21.998], [8.053, 0.889, 18.4], [5.573, 5.994, 21.8], [2.648, 8.065, 16.194], [1.321, 0.273, 16.728], [1.496, 4.254, 20.149], [8.431, 0.746, 23.812], [4.325, 9.495, 23.387], [6.988, 0.745, 22.287], [6.18, 10.365, 17.743], [10.127, 9.281, 19.872], [7.06, 9.107, 12.882], [3.868, 6.476, 18.629], [2.848, 2.496, 21.999], [2.852, 5.994, 21.998], [5.358, 2.51, 19.648], [5.621, 0.746, 23.759], [1.738, 0.744, 22.283], [2.407, 7.724, 18.175], [6.043, 9.646, 14.459], [8.1, 9.495, 22.004], [1.74, 7.745, 22.284], [3.768, 0.42, 16.188], [8.431, 7.742, 23.812], [0.372, 7.746, 23.756], [6.987, 4.245, 22.284], [3.101, 4.518, 16.368], [2.796, 0.916, 18.356], [0.188, 2.476, 19.656], [10.194, 5.691, 14.706], [9.098, 0.188, 16.776], [8.414, 7.913, 13.479], [9.346, 7.376, 15.078], [1.411, 5.898, 18.119], [1.868, 6.779, 12.269], [4.539, 4.35, 13.092], [1.448, 5.139, 15.479], [0.33, 8.883, 17.995], [8.445, 1.545, 14.509], [9.459, 4.187, 20.077], [2.382, 9.765, 15.295], [6.716, 5.81, 18.181], [9.256, 7.435, 20.046], [2.162, 0.104, 13.568], [5.699, 0.42, 15.89], [8.261, 9.353, 18.926], [4.036, 2.464, 18.062], [9.287, 2.592, 18.114], [7.977, 7.427, 18.369]]}, "structure_after_r2SCAN": {"cell_angstrom": [10.5, 10.5, 29.0], "elements": "Si O Si O O Si Si O Si O O O O Si O Si O O O O Si O Si O O Si Si Si O O O O Si O O Si O O O Si O O O Si O Si O O O O O O O Si Si O O O O O O O Si Si Si O Si O O Si O O O Hf O O O Hf Hf O Hf O O O O O O O O O O Hf O O O Hf O O O Hf O O O O O Hf O O O Hf O Hf O Hf Hf O Hf O O O O O Hf Hf O Hf Hf O O O Hf O Hf Hf O O Hf O O O Hf O Hf Hf O O O Sn O Hg Hg Hg O Hg O Sn O O O Sn O O O Sn", "tags": "00001100011011111111101000011110101011010100110101001100111000000000110012211121221212212221111111212211222122122122121112221111221221122122211111111111111111111111", "positions_angstrom": [[4.75, 7.036, 8.534], [2.42, 5.132, 5.788], [0.911, 1.338, 6.053], [9.968, 1.146, 5.284], [8.165, 0.139, 11.917], [7.383, 5.7, 9.197], [4.015, 5.354, 6.166], [6.361, 6.863, 8.744], [9.177, 10.267, 5.717], [0.018, 6.44, 11.783], [5.734, 0.436, 11.695], [8.077, 5.046, 7.887], [1.124, 1.992, 11.839], [4.307, 0.51, 10.906], [6.689, 4.593, 10.195], [9.642, 5.47, 10.905], [2.38, 4.026, 10.44], [0.379, 9.066, 15.288], [4.565, 0.734, 9.32], [1.735, 9.157, 9.372], [1.46, 4.68, 9.273], [4.184, 5.686, 7.775], [4.377, 8.07, 11.363], [8.884, 2.545, 7.999], [4.571, 6.675, 5.378], [6.017, 2.934, 6.141], [1.333, 4.062, 6.382], [7.134, 1.144, 11.212], [3.719, 7.283, 12.626], [8.812, 4.462, 11.856], [3.698, 9.559, 11.225], [9.097, 10.41, 7.357], [0.922, 0.634, 12.745], [2.568, 8.235, 5.397], [3.613, 1.865, 11.405], [8.727, 3.839, 7.026], [10.123, 8.252, 9.628], [7.112, 1.192, 9.591], [7.56, 3.459, 5.936], [10.679, 9.984, 16.642], [10.188, 4.301, 6.389], [7.094, 2.597, 11.865], [1.618, 2.688, 5.547], [0.97, 7.788, 8.75], [1.59, 6.317, 9.012], [0.328, 9.654, 10.148], [4.386, 8.223, 7.474], [0.571, 9.893, 11.731], [6.209, 0.022, 7.393], [10.014, 0.504, 9.689], [0.701, 8.116, 7.215], [10.209, 9.089, 5.197], [10.44, 4.537, 9.807], [2.424, 2.939, 11.674], [6.171, 10.5, 5.763], [0.667, 1.459, 7.653], [8.544, 6.34, 10.097], [2.686, 3.797, 13.029], [4.075, 7.272, 9.97], [5.818, 1.536, 5.302], [7.659, 10.104, 5.187], [1.819, 3.884, 7.903], [4.148, 8.184, 5.851], [5.887, 1.155, 8.503], [1.2, 8.951, 5.911], [4.926, 4.071, 5.749], [9.696, 1.158, 8.243], [5.078, 9.391, 5.262], [6.466, 4.962, 12.901], [7.229, 4.201, 11.704], [1.77, 10.483, 5.923], [5.759, 2.565, 7.712], [1.629, 7.888, 20.014], [4.568, 2.607, 23.322], [0.568, 9.61, 21.733], [7.008, 4.344, 20.122], [4.455, 0.959, 19.864], [5.642, 9.837, 19.536], [7.234, 7.856, 22.219], [3.838, 9.453, 18.588], [4.57, 6.105, 23.321], [3.425, 0.857, 23.744], [7.048, 2.682, 18.152], [5.867, 7.855, 23.691], [10.417, 0.963, 13.928], [0.57, 6.109, 21.733], [5.818, 9.609, 21.735], [8.317, 7.99, 16.382], [0.615, 4.356, 23.688], [8.344, 2.606, 21.93], [8.346, 6.107, 21.928], [3.064, 4.36, 18.246], [6.55, 7.928, 19.881], [6.858, 2.081, 15.227], [4.501, 4.344, 19.738], [5.67, 6.006, 19.637], [1.812, 2.72, 18.117], [9.728, 0.877, 19.798], [8.674, 4.357, 23.741], [0.389, 5.994, 19.616], [5.815, 2.608, 21.735], [3.426, 7.858, 23.743], [9.523, 5.913, 18.001], [1.752, 0.836, 19.926], [0.565, 2.606, 21.73], [9.82, 2.606, 23.318], [3.424, 4.357, 23.746], [5.956, 8.132, 11.62], [5.866, 4.356, 23.691], [9.822, 9.606, 23.322], [6.976, 0.88, 20.079], [9.819, 6.106, 23.318], [0.618, 0.858, 23.69], [8.357, 4.288, 18.541], [1.983, 4.357, 22.217], [3.096, 9.608, 21.931], [8.303, 1.003, 18.338], [5.818, 6.106, 21.734], [2.896, 8.196, 16.132], [1.547, 0.397, 16.652], [1.755, 4.374, 20.075], [8.676, 0.859, 23.746], [4.57, 9.607, 23.32], [7.233, 0.857, 22.22], [6.424, 10.463, 17.689], [10.388, 9.407, 19.805], [7.112, 9.163, 12.812], [4.132, 6.612, 18.582], [3.093, 2.608, 21.932], [3.097, 6.106, 21.931], [5.617, 2.625, 19.579], [5.866, 0.858, 23.692], [1.982, 0.856, 22.216], [2.663, 7.842, 18.115], [6.172, 9.711, 14.423], [8.345, 9.607, 21.937], [1.985, 7.857, 22.217], [3.978, 0.537, 16.124], [8.676, 7.854, 23.745], [0.617, 7.858, 23.689], [7.232, 4.357, 22.217], [3.368, 4.651, 16.315], [3.054, 1.033, 18.289], [0.437, 2.583, 19.587], [10.586, 5.976, 14.535], [9.324, 0.304, 16.702], [8.532, 8.042, 13.425], [9.558, 7.537, 14.972], [1.673, 6.022, 18.05], [1.85, 6.777, 12.274], [4.576, 4.446, 13.116], [1.75, 5.344, 15.433], [0.569, 8.997, 17.915], [8.628, 1.606, 14.431], [9.714, 4.305, 20.005], [2.594, 9.878, 15.224], [6.983, 5.938, 18.121], [9.517, 7.551, 19.976], [2.331, 0.167, 13.479], [5.907, 0.504, 15.852], [8.521, 9.464, 18.857], [4.3, 2.579, 17.989], [9.548, 2.703, 18.049], [8.251, 7.542, 18.302]]}, "run_times": ["melt and quench of 2 cells with the learned potential PET-MAD, 64 runs (164 atoms): 2,399 to 5,592 s each on 4 vCPUs (AMD EPYC, Intel Xeon).", "r²SCAN relaxation, 123 runs (164 atoms): 128 to 1,615 s each on 16 vCPUs (AMD EPYC, Intel Xeon).", "HSE06 single point, 4 runs (164 atoms): 412 to 1,012 s each on 16 vCPUs (AMD EPYC, Intel Xeon)."]}